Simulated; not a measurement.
{"formula": "La3AlO6", "space_group": "Cmc2_1", "property": "infrared spectrum", "method": {"name": "r²SCAN, from the harmonic vibrations at Γ and the Born charges", "program": "dft", "known_error": "In our tests of r²SCAN on 200 measured infrared and Raman lines of 41 crystals, half of the frequencies were within 1.6% and nine in ten within 7%, soft ones worst, but no intensity was compared with a measurement."}, "notes": ["By symmetry, the optical modes are 13A2, seen in Raman spectra alone; and 16A1 + 12B1 + 16B2, seen in both Raman and infrared spectra.", "Only a few kinds of bond are examined in naming a mode's motion, so it may also stretch others.", "The lines are at their harmonic, transverse frequencies. Stability away from Γ wasn't calculated. Intensities are areas, averaged over directions and for a mole of the formula as it's written. A relative one has the largest as 100, and is null where symmetry forbids the line. Brackets give the direction of the field that is absorbed. Only the main shares of the kinetic energy are given.", "The remaining notes are on the crystal's structure and ground state.", "The gap in r²SCAN is typically 20 to 30% too narrow, by our tests."], "caution": "Some of these results are doubtful; see the notes after them.", "structure": {"cell": {"a": 9.367, "b": 11.782, "c": 5.637}, "sites": [["La", "4a", 0, 0.1062, 0], ["La", "8b", 0.1929, 0.3924, 0.0357], ["Al", "4a", 0, 0.307, 0.5763], ["O", "4a", 0, 0.2875, 0.2642], ["O", "4a", 0, 0.4487, 0.6876], ["O", "8b", 0.147, 0.2418, 0.726], ["O", "8b", 0.159, 0.0107, 0.2715]], "relaxed_in": "r²SCAN", "starting_structure": "a calculated one from the Materials Project"}, "values": {"infrared_active_lines": 44, "strongest_line_cm-1": 200, "its_intensity_km_per_mol": 687, "total_intensity_km_per_mol": 8387, "highest_polar_longitudinal_frequency_cm-1": 758, "lines": [{"frequency_cm-1": 66, "symmetry": "A2", "relative_intensity": null, "raman_active": true, "kinetic_energy": "La 91%"}, {"frequency_cm-1": 94, "symmetry": "B1 (∥ a)", "relative_intensity": 2, "raman_active": true, "kinetic_energy": "La 97%"}, {"frequency_cm-1": 104, "symmetry": "B1 (∥ a)", "relative_intensity": 0, "raman_active": true, "kinetic_energy": "La 93%"}, {"frequency_cm-1": 106, "symmetry": "B2 (∥ b)", "relative_intensity": 5, "raman_active": true, "kinetic_energy": "La 95%"}, {"frequency_cm-1": 110, "symmetry": "A1 (∥ c)", "relative_intensity": 0, "raman_active": true, "kinetic_energy": "La 92%"}, {"frequency_cm-1": 112, "symmetry": "A2", "relative_intensity": null, "raman_active": true, "kinetic_energy": "La 94%"}, {"frequency_cm-1": 125, "symmetry": "A1 (∥ c)", "relative_intensity": 0, "raman_active": true, "kinetic_energy": "La 96%"}, {"frequency_cm-1": 130, "symmetry": "B2 (∥ b)", "relative_intensity": 0, "raman_active": true, "kinetic_energy": "La 98%"}, {"frequency_cm-1": 131, "symmetry": "A2", "relative_intensity": null, "raman_active": true, "kinetic_energy": "La 82%, O 17%"}, {"frequency_cm-1": 143, "symmetry": "A1 (∥ c)", "relative_intensity": 0, "raman_active": true, "kinetic_energy": "La 87%"}, {"frequency_cm-1": 148, "symmetry": "A2", "relative_intensity": null, "raman_active": true, "kinetic_energy": "La 91%"}, {"frequency_cm-1": 158, "symmetry": "B1 (∥ a)", "relative_intensity": 92, "raman_active": true, "kinetic_energy": "O 49%, La 34%, Al 17%", "motion": "shifts AlO₄ groups"}, {"frequency_cm-1": 161, "symmetry": "A1 (∥ c)", "relative_intensity": 48, "raman_active": true, "kinetic_energy": "O 80%", "motion": "stretches La–O"}, {"frequency_cm-1": 172, "symmetry": "B2 (∥ b)", "relative_intensity": 18, "raman_active": true, "kinetic_energy": "La 68%, O 23%"}, {"frequency_cm-1": 174, "symmetry": "A2", "relative_intensity": null, "raman_active": true, "kinetic_energy": "O 70%, La 22%", "motion": "stretches La–O"}, {"frequency_cm-1": 187, "symmetry": "B2 (∥ b)", "relative_intensity": 31, "raman_active": true, "kinetic_energy": "La 77%, O 16%"}, {"frequency_cm-1": 189, "symmetry": "B1 (∥ a)", "relative_intensity": 14, "raman_active": true, "kinetic_energy": "O 93%", "motion": "turns AlO₄ groups"}, {"frequency_cm-1": 200, "symmetry": "B2 (∥ b)", "relative_intensity": 100, "raman_active": true, "kinetic_energy": "La 51%, O 34%, Al 15%"}, {"frequency_cm-1": 203, "symmetry": "A2", "relative_intensity": null, "raman_active": true, "kinetic_energy": "O 80%", "motion": "turns AlO₄ groups"}, {"frequency_cm-1": 205, "symmetry": "A1 (∥ c)", "relative_intensity": 0, "raman_active": true, "kinetic_energy": "O 56%, La 25%, Al 19%", "motion": "shifts AlO₄ groups"}, {"frequency_cm-1": 225, "symmetry": "A1 (∥ c)", "relative_intensity": 32, "raman_active": true, "kinetic_energy": "La 59%, O 37%"}, {"frequency_cm-1": 226, "symmetry": "B1 (∥ a)", "relative_intensity": 36, "raman_active": true, "kinetic_energy": "La 78%, O 20%"}, {"frequency_cm-1": 244, "symmetry": "A1 (∥ c)", "relative_intensity": 28, "raman_active": true, "kinetic_energy": "O 56%, La 33%"}, {"frequency_cm-1": 248, "symmetry": "A2", "relative_intensity": null, "raman_active": true, "kinetic_energy": "O 86%", "motion": "turns AlO₄ groups"}, {"frequency_cm-1": 252, "symmetry": "B2 (∥ b)", "relative_intensity": 5, "raman_active": true, "kinetic_energy": "O 77%, Al 15%"}, {"frequency_cm-1": 265, "symmetry": "B2 (∥ b)", "relative_intensity": 2, "raman_active": true, "kinetic_energy": "O 78%, La 17%", "motion": "turns AlO₄ groups"}, {"frequency_cm-1": 270, "symmetry": "B1 (∥ a)", "relative_intensity": 0, "raman_active": true, "kinetic_energy": "O 97%", "motion": "turns AlO₄ groups"}, {"frequency_cm-1": 276, "symmetry": "A1 (∥ c)", "relative_intensity": 80, "raman_active": true, "kinetic_energy": "O 91%", "motion": "stretches La–O"}, {"frequency_cm-1": 286, "symmetry": "B1 (∥ a)", "relative_intensity": 16, "raman_active": true, "kinetic_energy": "O 96%", "motion": "stretches La–O"}, {"frequency_cm-1": 297, "symmetry": "B1 (∥ a)", "relative_intensity": 24, "raman_active": true, "kinetic_energy": "O 97%", "motion": "stretches La–O"}, {"frequency_cm-1": 303, "symmetry": "A2", "relative_intensity": null, "raman_active": true, "kinetic_energy": "O 99%", "motion": "stretches La–O"}, {"frequency_cm-1": 308, "symmetry": "A1 (∥ c)", "relative_intensity": 50, "raman_active": true, "kinetic_energy": "O 96%", "motion": "stretches La–O"}, {"frequency_cm-1": 315, "symmetry": "B2 (∥ b)", "relative_intensity": 21, "raman_active": true, "kinetic_energy": "O 97%", "motion": "bends AlO₄ groups"}, {"frequency_cm-1": 316, "symmetry": "A2", "relative_intensity": null, "raman_active": true, "kinetic_energy": "O 97%", "motion": "bends AlO₄ groups"}, {"frequency_cm-1": 334, "symmetry": "A1 (∥ c)", "relative_intensity": 54, "raman_active": true, "kinetic_energy": "O 95%", "motion": "stretches La–O"}, {"frequency_cm-1": 350, "symmetry": "B1 (∥ a)", "relative_intensity": 61, "raman_active": true, "kinetic_energy": "O 94%", "motion": "stretches La–O"}, {"frequency_cm-1": 357, "symmetry": "A2", "relative_intensity": null, "raman_active": true, "kinetic_energy": "O 91%", "motion": "stretches La–O"}, {"frequency_cm-1": 360, "symmetry": "B2 (∥ b)", "relative_intensity": 27, "raman_active": true, "kinetic_energy": "O 94%", "motion": "stretches La–O"}, {"frequency_cm-1": 372, "symmetry": "B2 (∥ b)", "relative_intensity": 89, "raman_active": true, "kinetic_energy": "O 80%, Al 18%"}, {"frequency_cm-1": 375, "symmetry": "B1 (∥ a)", "relative_intensity": 66, "raman_active": true, "kinetic_energy": "O 81%, Al 18%", "motion": "bends AlO₄ groups"}, {"frequency_cm-1": 383, "symmetry": "A1 (∥ c)", "relative_intensity": 0, "raman_active": true, "kinetic_energy": "O 80%, Al 18%", "motion": "bends AlO₄ groups"}, {"frequency_cm-1": 422, "symmetry": "A2", "relative_intensity": null, "raman_active": true, "kinetic_energy": "O 86%", "motion": "bends AlO₄ groups"}, {"frequency_cm-1": 445, "symmetry": "A1 (∥ c)", "relative_intensity": 30, "raman_active": true, "kinetic_energy": "O 74%, Al 26%", "motion": "bends AlO₄ groups"}, {"frequency_cm-1": 446, "symmetry": "B2 (∥ b)", "relative_intensity": 3, "raman_active": true, "kinetic_energy": "O 81%, Al 17%", "motion": "bends AlO₄ groups"}, {"frequency_cm-1": 499, "symmetry": "B1 (∥ a)", "relative_intensity": 0, "raman_active": true, "kinetic_energy": "O 82%, Al 16%", "motion": "bends AlO₄ groups"}, {"frequency_cm-1": 503, "symmetry": "B2 (∥ b)", "relative_intensity": 0, "raman_active": true, "kinetic_energy": "O 96%", "motion": "stretches La–O"}, {"frequency_cm-1": 506, "symmetry": "A2", "relative_intensity": null, "raman_active": true, "kinetic_energy": "O 98%", "motion": "stretches La–O"}, {"frequency_cm-1": 519, "symmetry": "A1 (∥ c)", "relative_intensity": 0, "raman_active": true, "kinetic_energy": "O 96%", "motion": "stretches La–O"}, {"frequency_cm-1": 555, "symmetry": "B2 (∥ b)", "relative_intensity": 0, "raman_active": true, "kinetic_energy": "O 90%", "motion": "stretches La–O"}, {"frequency_cm-1": 642, "symmetry": "B1 (∥ a)", "relative_intensity": 88, "raman_active": true, "kinetic_energy": "O 63%, Al 37%", "motion": "stretches Al–O antisymmetrically"}, {"frequency_cm-1": 649, "symmetry": "A1 (∥ c)", "relative_intensity": 18, "raman_active": true, "kinetic_energy": "O 96%", "motion": "stretches Al–O"}, {"frequency_cm-1": 651, "symmetry": "B2 (∥ b)", "relative_intensity": 37, "raman_active": true, "kinetic_energy": "O 75%, Al 25%", "motion": "stretches Al–O"}, {"frequency_cm-1": 662, "symmetry": "B2 (∥ b)", "relative_intensity": 55, "raman_active": true, "kinetic_energy": "O 76%, Al 24%", "motion": "stretches Al–O"}, {"frequency_cm-1": 671, "symmetry": "A1 (∥ c)", "relative_intensity": 10, "raman_active": true, "kinetic_energy": "O 56%, Al 43%", "motion": "stretches Al–O antisymmetrically"}, {"frequency_cm-1": 676, "symmetry": "A2", "relative_intensity": null, "raman_active": true, "kinetic_energy": "O 59%, Al 41%", "motion": "stretches Al–O antisymmetrically"}, {"frequency_cm-1": 701, "symmetry": "A1 (∥ c)", "relative_intensity": 74, "raman_active": true, "kinetic_energy": "O 53%, Al 47%", "motion": "stretches Al–O antisymmetrically"}, {"frequency_cm-1": 717, "symmetry": "B2 (∥ b)", "relative_intensity": 0, "raman_active": true, "kinetic_energy": "O 59%, Al 40%", "motion": "stretches Al–O antisymmetrically"}]}, "ground_state": {"method": "r²SCAN", "program": "dft", "energy_above_hull_meV_per_atom": 23, "magnetic_order": "none"}, "notes_on_the_results": {"notes": ["The second strongest line, at 158 cm⁻¹, is 92% as strong as the strongest, so a small error could make them change places.", "The Born charges, as means over directions and each element's atoms, are 4.04 for La, 2.51 for Al and −2.44 for O. A line's dipole needn't follow from the mean Born charges, since their principal values run from −3.04 to −1.97 for O."]}, "run_times": {"this_property": ["r²SCAN DFPT Γ-point phonons, permittivity and Born charges with their ground state (20 atoms, 32 k-points, further k-points of its own for the field's response): 48 s on 16 vCPUs (AMD EPYC)."]}}